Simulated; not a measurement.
{"series": "The resistivity of B between the sites in conductors for wiring", "what_changes": "the conductor, and the site in a compound", "about": "These values are gathered from the members' own records, and the series may have further members that aren't given here. A pair of members is compared in the methods that have both. The methods disagree on it if two put it in opposite orders, each by more than any stated margin, and it's otherwise too close to tell if one is within that margin. Signs are counted likewise. A percentage is null where the mean size is within the margin. Agreement between methods doesn't show that they're right.", "quantities": [{"quantity": "the added resistivity in the dilute limit, in µΩ·cm per at.%, as a mean over directions", "methods_and_checks": ["The cold residual resistivity of a lone relaxed defect, by plane-wave PAW DFT, with no spin–orbit coupling. This method passed its lab check on elemental metals. The main method differed from the measured residual resistivities of 67 solutes and vacancies, in 12 elemental metals, by 30% on average, where our limit for passing is 35%. The 6 vacancies were off by a factor of 1.6 on average (5 too high), and the 12 solutes in cobalt by a factor of 1.6 on average (11 too low). The worst was a magnetic solute, too low by a factor of 4.9 in r²SCAN, but within a quarter in three other functionals. The main method differed from 6 less certain values, among them Ru's only two, by a factor of 2.3 on average. We found no measurement for Rh, Ir or a compound."], "members": [{"member": "Cu: B between the sites", "r²SCAN": 4.74, "PBEsol": 4.6, "RPBE": 4.79, "LAK": 5.11}, {"member": "Al3Sc: B between the sites", "r²SCAN": 9.26, "PBEsol": 9.18, "RPBE": 9.69, "LAK": 9.5}, {"member": "CoSi2: B as an extra atom that has pushed Co off its site", "note": "A host atom has moved 3.70 Å from its site, so the method is less reliable for it. The structure shown doesn't reach the pushed Co, which lies in a hole 4.66 Å from the guest, at -2.69 -2.69 -2.69. The two moves of Co that are listed amount to that one. In r²SCAN the pair of the guest and the pushed atom is hardly bound, if at all, as its energy is +0.01 eV against two separate defects, B on the Co site and an extra Co atom.", "r²SCAN": 16.5, "PBEsol": 17.0, "RPBE": 17.3, "LAK": 16.1}, {"member": "CuAl2: B between the sites", "r²SCAN": 6.3, "PBEsol": 5.68, "RPBE": 5.42, "LAK": 6.42}, {"member": "Ir: B between the sites", "note": "Spin–orbit coupling, which these values lack, raises the small cell's by 18%.", "r²SCAN": 1.81, "PBEsol": 1.8, "RPBE": 1.83, "LAK": 1.91}, {"member": "Mo: B between the sites", "r²SCAN": 5.06, "PBEsol": 4.78, "RPBE": 4.99, "LAK": 5.58}, {"member": "NiAl: B between the sites", "r²SCAN": 6.74, "PBEsol": 6.63, "RPBE": 6.71, "LAK": 6.94}, {"member": "NiSi: B between the sites", "r²SCAN": 11.6, "PBEsol": 11.2, "RPBE": 11.1, "LAK": 12.1}, {"member": "Rh: B between the sites", "r²SCAN": 1.4, "PBEsol": 1.45, "RPBE": 1.46, "LAK": 1.36}, {"member": "Ru: B between the sites", "r²SCAN": 2.69, "PBEsol": 2.65, "RPBE": 2.72, "LAK": 2.85}, {"member": "RuAl: B between the sites", "r²SCAN": 2.92, "PBEsol": 2.79, "RPBE": 2.89, "LAK": 3.17}, {"member": "Ta: B between the sites", "r²SCAN": 5.95, "PBEsol": 5.51, "RPBE": 5.81, "LAK": 6.63}, {"member": "TiSi2: B between the sites", "r²SCAN": 5.89, "PBEsol": 5.69, "RPBE": 5.85, "LAK": 5.96}, {"member": "Al: B between the sites", "r²SCAN": 3.35, "PBEsol": 2.75, "RPBE": 2.7, "LAK": 3.54}, {"member": "Co2Si: B between the sites"}, {"member": "Co: B between the sites"}, {"member": "Mo3Si: B between the sites", "r²SCAN": 14.3, "PBEsol": 14.1, "RPBE": 14.3, "LAK": 14.6}, {"member": "Nb: B between the sites", "r²SCAN": 6.25, "PBEsol": 5.85, "RPBE": 6.1, "LAK": 6.88}, {"member": "NbSi2: B between the sites", "r²SCAN": 29.3, "PBEsol": 30.2, "RPBE": 29.5, "LAK": 29.8}, {"member": "Ni2Si: B between the sites", "r²SCAN": 27.7, "PBEsol": 27.6, "RPBE": 27.7, "LAK": 28.8}, {"member": "NiSi2: B between the sites", "note": "By our own energies silicon separates from this compound before it reaches its exact composition. Even beside silicon, Ni would occupy more than 2% of the Si sites at 400 °C in r²SCAN and RPBE, though not in PBEsol, so the real crystal may never be dilute in its defects.", "r²SCAN": 9.43, "PBEsol": 8.39, "RPBE": 7.71, "LAK": 9.45}, {"member": "RuSi (CsCl type): B between the sites", "note": "The small cell's value is 25% higher, so the large one's may not have converged. In r²SCAN, PBEsol, RPBE and LAK the program warns that the defect's disturbance fills the supercell.", "r²SCAN": 8.06, "PBEsol": 7.66, "RPBE": 7.56, "LAK": 7.96}, {"member": "TaSi2: B between the sites", "r²SCAN": 30.2, "PBEsol": 30.1, "RPBE": 30.6, "LAK": 30.5}, {"member": "TiSi2 (C49): B between the sites", "r²SCAN": 12.1, "PBEsol": 11.5, "RPBE": 11.7, "LAK": 12.7}, {"member": "W: B between the sites", "note": "Spin–orbit coupling, which these values lack, raises the small cell's by 17%.", "r²SCAN": 6.35, "PBEsol": 6.25, "RPBE": 6.71, "LAK": 7.08}, {"member": "ZrSi2: B as an extra atom that has pushed Si off its site", "note": "A host atom has moved 1.70 Å from its site, so the method is less reliable for it. ", "r²SCAN": 36.7, "PBEsol": 32.5, "RPBE": 34.5, "LAK": 39.6}, {"member": "Ag: B between the sites", "r²SCAN": 6.34, "PBEsol": 5.85, "RPBE": 6.43, "LAK": 7.27}, {"member": "Au: B between the sites", "r²SCAN": 4.54, "PBEsol": 4.28, "RPBE": 4.59, "LAK": 5.17}, {"member": "Ni: B between the sites"}, {"member": "Pt: B between the sites"}, {"member": "V: B between the sites"}]}]}